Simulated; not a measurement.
{"fragment": "Si3H8", "formula": "Si3H8", "covered_by": "CO*, 4 in the cell, or 3.0 a nm²", "face": "Mo₃Si(110)", "about": "Part of a network of reactions for the thermal atomic layer deposition of Mo3Si on itself. The slab was cut from the crystal at rev-vdW-DF2's lattice (a = 4.891 Å), and is 6.7 Å thick, with its lowest 44% of atoms held and Si outermost. In rev-vdW-DF2 it had the lowest surface energy of 15 endings of 5 low-index faces that aren't polar, each in its smallest cell, at chemical potentials midway between those of the film's equilibria with its two neighbouring solids. In rev-vdW-DF2's tests of this slab with Cl, CO and an adatom, a finer k-mesh than the energies' moved an energy of adsorption by up to 0.008 eV (0.5%), a wider cell (where the site was the same) by 0.005 eV (0.3%), and more held layers by 0.05 eV (3.1%), where the percentages are of those energies' mean size.", "method": "Plane-wave PAW DFT in our DFT code. rev-vdW-DF2 made the structures and vibrations, from starts that learned potentials proposed, and r²SCAN+rVV10, optB88-vdW and RPBE are single points on those structures. optB88-vdW is close kin to rev-vdW-DF2, so their agreement shows little. RPBE has no dispersion, so it binds large fragments too weakly, to the slab and to each other. A star marks what is adsorbed. Energies are electronic, with no zero-point energy unless they say so. PET-MAD ran with D3 dispersion. The slab is Mo48Si24, with its lowest 32 atoms held, in a cell of 1.35 nm² by 27.5 Å, with a dipole correction. Its k-mesh is 2×2 shifted for structures and 3×3 shifted for energies, which are extrapolated from a Gaussian smearing of 0.2 eV. Each energy had a search for lower electronic states. rev-vdW-DF2's also tested for a magnet, and the other methods have spin only where it found one. In a bond or a structure the slab's atoms are marked (s) and the layer's (l), and z is from the slab's highest atom under the layer alone. Atoms count as bonded within 1.22 times the sum of their covalent radii plus 0.1 Å, and hollows of different stacking aren't told apart. Wavenumbers are with the slab held still, so by the reduced mass the stretch of a bond to one of its atoms is too low, by up to about half where that atom is much the lighter. The layer is held still too, so the stretch of a heavy atom's bond to one of its light atoms can be several times too low. The layer's copies are spectators, and whatever the equation names is added to them. Every structure has that same count, which stay whole on the slab but are arranged anew, and its energy is taken against the layer alone, as its own search arranged it, which needn't be the lowest way. What is added can squeeze the spectators into the rest of a small cell, which can cost more than on a wide face at this coverage. Only a metal atom that is added, bare or in a complex, may bond to spectators, and not if one of its ligands is their like. Any other bond to one counts as another species, and so as another step. Whether such a layer would form, or last at a process's temperature, isn't tested here.", "the_layer_alone_in_rev-vdW-DF2": {"copies_by_their_bonds": {"C to 1 Mo": 4}}, "known_errors": ["Against 9 binding energies of H, O and small molecules on Ru, Rh and Ir, derived from measurements, the mean absolute error was 0.33 eV (29% of the mean size) in rev-vdW-DF2, 0.49 (43%) in r²SCAN+rVV10, 0.33 (29%) in optB88-vdW and 0.29 (25%) in RPBE. In rev-vdW-DF2, all of them were too strong. RPBE's error is mostly that of NH₃ and two alkanes, which it binds too weakly or not at all. In rev-vdW-DF2, 7 differences between them of over 0.2 eV (0.61 on average) were 25% off, and 100% had the right sign. So rev-vdW-DF2 missed our pass mark (0.2 eV and 25%, with differences under 50% off and 85% right in sign). Trends between faces are barely tested. No measured case had a halogen, a precursor or a large ligand, or was on Mo or a compound.", "That check is of clean faces. Among spectators only two values were checked, water's binding among O on Ru and CO's barrier to burning among O on Rh (with 0.44 of a layer, against the measured 0.5), and the mean absolute error was 0.18 eV (20% of the mean size) in rev-vdW-DF2, 0.33 (37%) in r²SCAN+rVV10, 0.18 (21%) in optB88-vdW and 0.27 (30%) in RPBE. These are too few for a pass.", "A lower arrangement may exist. A fragment that is no step's reactant has seldom had such a start.", "Of 161 random states and tops on covered faces, a search twice as long from another seed found one lower by over 0.1 eV for 29 (18%), by 1.12 eV at most, and only a higher one for 25. It found one for 1 of the 2 that had none.", "In 14 random cases with no spin in the narrower cells, VASP's r²SCAN+rVV10 gave the saddles' heights over their two ends within 0.008 eV of this program's on average (1.0% of their mean size), and 0.04 eV at worst."], "search": "The learned potential PET-MAD relaxed 56 starts, and then 32 changes to the lowest. The starts brought the free molecule down onto the layer or into a hole in it, or took its poses from the clean face, so a lower form may lie behind a barrier. Some were set aside, as it broke up (6 starts). Another learned potential relaxed the lowest again. DFT relaxed 6 of the proposed structures.", "reaction": "Si3H8(g) → Si3H8*", "its_energy_eV": {"covered": {"rev-vdW-DF2": -2.18, "r²SCAN+rVV10": -2.26, "optB88-vdW": -1.99, "RPBE": -0.85, "range": "1.41 eV, 77% of their mean size (0.27 eV without RPBE)", "signs": "agree"}, "clean": {"rev-vdW-DF2": -2.16, "r²SCAN+rVV10": -2.26, "optB88-vdW": -1.95, "RPBE": -0.95}}, "rise_from_the_clean_face_eV": {"rev-vdW-DF2": -0.02, "r²SCAN+rVV10": -0.01, "optB88-vdW": -0.03, "RPBE": 0.1, "range": "0.13 eV, of values near zero (0.02 eV without RPBE)", "signs": "too near zero to tell"}, "entrance": "PET-MAD pressed the molecule through the layer onto the slab and lifted it off in several ways, and DFT relaxed only the highest point of the lowest one or two, with the height of its centre held and springs that keep its bonds from stretching far, which can raise it. A point whose layer then moved by over 0.8 Å is passed over, so the easiest way in may be lower. It lay 3.7 Å from the slab, and at -0.15 eV against the free molecule in rev-vdW-DF2. So no clear barrier over the gas was seen, but the potential may hide one further in.", "in_rev-vdW-DF2": {"bonded": "Si to 1 Mo; H to 1 Mo (×3); Si to 2 Mo and 2 Si", "bonded_on_the_clean_face": "Si to 1 Mo; H to 1 Mo (×3); Si to 2 Mo and 2 Si", "bonds_to_the_slab_Å": {"Si1–Mo(s)": [2.75], "H2–Mo(s)": [1.79], "Si8–Mo(s)": [2.66, 2.67], "Si8–Si(s)": [2.73, 2.8], "H9–Mo(s)": [1.83], "H10–Mo(s)": [1.82]}, "own_bonds_Å": {"Si1–H2": 1.69, "Si1–H3": 1.5, "Si1–H4": 1.51, "Si1–Si5": 2.36, "Si5–H6": 1.5, "Si5–H7": 1.5, "Si5–Si8": 2.38, "Si8–H9": 1.71, "Si8–H10": 1.72, "Si8–H11": 1.51}, "bader_charge_e": -0.42, "bader_charges_e": {"Si1": 1.68, "Si5": 1.31, "Si8": 1.27}, "work_function_eV": {"the_layer_alone": 5.27, "with_it": 5.1}, "wavenumbers_cm-1": "68 75 93 144 174 205 252 358 382 419 437 512 526 561 607 624 635 670 709 729 884 889 1058 1088 1135 1465 1520 1602 1971 2050 2101 2110 2127", "to_the_nearest_spectators_Å": ["H2–C(l) 2.87", "H4–C(l) 3.40", "Si8–C(l) 3.89"], "structure_Å": "Si1 0.00 0.00 2.15; H2 -0.62 -1.31 1.28; H3 0.71 -0.91 3.11; H4 0.96 1.13 1.85; Si5 -1.96 0.86 3.14; H6 -1.85 2.35 3.27; H7 -2.23 0.28 4.50; Si8 -3.82 0.42 1.71; H9 -3.32 -1.18 1.37; H10 -4.41 2.00 1.36; H11 -5.01 0.12 2.59; Mo(s) -0.31 -0.89 -0.43; Mo(s) -3.49 -1.12 -0.45; Mo(s) -4.27 1.90 -0.45; Si(s) -5.90 -0.27 -0.04; Si(s) -1.85 1.08 -0.05; C(l) 0.49 -3.93 1.58; C(l) 0.66 4.51 1.60; C(l) -7.44 1.83 1.61"}, "doubts": ["Some of these results are doubtful; see the notes after them."], "notes_on_the_results": {"doubts": ["On PET-MAD 6 of 56 starts of Si3H8* broke up, so it may split where it reaches the slab, as most of those starts put it in a ready hole in the layer. Its state is only the lowest that stayed whole.", "On PET-MAD 9 of 48 starts of Si3H8* on the clean face broke up, so it may split as it lands. Its state is only the lowest that stayed whole."]}, "run_times": ["a search for a fragment's layers with the learned potential PET-MAD (112 atoms): 2,717 s on 16 vCPUs (AMD EPYC).", "anneals by molecular dynamics, and relaxations with a learned potential, and not DFT (80 atoms): 145 s on one shared H100.", "relaxations with a learned potential, and not DFT, 2 runs (80 to 91 atoms): 1 to 2 s each on one shared H100.", "rev-vdW-DF2 relaxation of a slab in our DFT code, 11 runs (80 to 91 atoms): 59 to 202 s each on 16 vCPUs (AMD EPYC, Intel Xeon).", "rev-vdW-DF2 single point on a slab in our DFT code, with a search for lower electronic states, 5 runs (80 to 91 atoms): 101 to 449 s each on 16 vCPUs (AMD EPYC, Intel Xeon).", "a search for a fragment's poses with the learned potential PET-MAD (83 atoms): 602 s on 16 vCPUs (AMD EPYC).", "a search for a fragment's poses among spectators with the learned potential PET-MAD (91 atoms): 697 s on 16 vCPUs (Intel Xeon).", "r²SCAN+rVV10 single point on a slab in our DFT code, with a search for lower electronic states, 3 runs (80 to 91 atoms): 232 to 411 s each on 16 vCPUs (AMD EPYC, Intel Xeon).", "optB88-vdW single point on a slab in our DFT code, with a search for lower electronic states, 3 runs (80 to 91 atoms): 60 to 164 s each on 16 vCPUs (AMD EPYC, Intel Xeon).", "RPBE single point on a slab in our DFT code, with a search for lower electronic states, 3 runs (80 to 91 atoms): 49 to 64 s each on 16 vCPUs (AMD EPYC, Intel Xeon).", "rev-vdW-DF2 force constants of an adsorbate by finite differences in our DFT code, 2 runs (91 atoms): 541 to 872 s each on 16 vCPUs (AMD EPYC, Intel Xeon).", "rev-vdW-DF2 relaxation with a molecule's height held in our DFT code, with the learned potential PET-MAD choosing the steps, 2 runs (91 atoms): 64 to 103 s each on 16 vCPUs (AMD EPYC)."]}